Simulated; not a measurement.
{"formula": "Na2Th(PO4)2", "space_group": "C2/c", "property": "refractive index and optical absorption", "method": {"name": "r²SCAN by independent particles, moved to HSE06's gap, without excitons, local fields, phonons or spin–orbit coupling", "program": "dft", "known_error": "In our tests on 54 crystals with direct gaps over 1.2 eV, it missed the refractive index measured below the gap by 3% on average, while Abbe numbers were about a quarter too high, and absorption near the edge was often only half the measured."}, "notes": ["The onsets share the error of HSE06's gap. In our tests on 19 crystals other than halides to which it gave over 6 eV, HSE06 missed the measured gap, mostly an edge of absorption, by 0.65 eV on average, and was usually too narrow.", "The remaining notes are on the crystal's structure and ground state.", "The gap in r²SCAN is typically 20 to 30% too narrow, by our tests.", "With spin–orbit coupling a gap in r²SCAN is usually too narrow, so it needn't be nearer the real one than the gap without."], "caution": "The crystal's structure or ground state is in some doubt; see the notes after the results.", "values": {"refractive_index_at_long_wavelengths": 1.68, "electronic_permittivity": 2.83, "refractive_index_at_589_nm": 1.7, "refractive_index_at_589_nm_by_polarisation": {"at 17° from a": 1.69, "at 38° from c": 1.7, "along b": 1.7}, "birefringence_at_long_wavelengths": 0.016, "birefringence_at_589_nm": 0.017, "abbe_number": 65, "onset_of_direct_absorption_at_1_per_μm_eV": 6.97, "onset_above_band_gap_eV": 0.06, "onset_of_direct_absorption_at_10_per_μm_eV": 7.14, "direct_absorption_at_589_nm_per_μm": 0, "efficiency_of_an_ideal_solar_cell_0.5_μm_thick_by_direct_absorption_percent": 0.0}, "structure": {"cell": {"a": 7.038, "b": 21.792, "c": 9.084, "beta": 111.24}, "sites": [["Na", "8f", 0.1072, 0.1891, 0.458], ["Na", "8f", 0.1262, 0.4372, 0.4954], ["Th", "4e", 0, 0.7029, 0.25], ["Th", "4e", 0, 0.9271, 0.25], ["P", "8f", 0.1798, 0.3106, 0.1495], ["P", "8f", 0.186, 0.0658, 0.1247], ["O", "8f", 0.0238, 0.3109, 0.4915], ["O", "8f", 0.035, 0.0809, 0.482], ["O", "8f", 0.1425, 0.1945, 0.9137], ["O", "8f", 0.1986, 0.2527, 0.2523], ["O", "8f", 0.2015, 0.0106, 0.233], ["O", "8f", 0.2088, 0.3687, 0.2491], ["O", "8f", 0.2219, 0.3785, 0.768], ["O", "8f", 0.2044, 0.4474, -0.0089]], "relaxed_in": "r²SCAN", "starting_structure": "a measured one from the Crystallography Open Database"}, "ground_state": {"method": "r²SCAN", "program": "dft", "energy_above_hull_meV_per_atom": 0, "magnetic_order": "none"}, "notes_on_the_results": {"notes": ["Every transition is moved up by 1.28 eV, which makes the least direct gap 6.90 eV, as in HSE06. That is also its band gap.", "The transition across r²SCAN's least direct gap, at Γ, is forbidden or nearly so: its Kane energy 2|p|²/m is under 0.01 eV. The first transition at that point whose mean Kane energy is 1 eV or more lies 1.19 eV higher.", "The polarisations' onsets lie close together: their spread, from where one reaches 1 per μm to where all do, is 0.04 eV.", "Up to 14 eV, the mean ε₂, smoothed by 0.1 eV, has peaks of 1.5 at 7.8 eV, 2.7 at 10.6 eV and 3.4 at 12.5 eV.", "The remaining notes are on the crystal's structure and ground state.", "The ground state's band edges weren't searched for again with spin–orbit coupling, so its gap with that may be too wide."]}, "run_times": {"this_property": ["HSE06 single point with band energies (52 atoms, 10 k-points, bands at 6 k-points): 36 s on 32 vCPUs (AMD EPYC).", "r²SCAN single point with independent-particle optics (52 atoms, 36 k-points, 378 bands, k·p interpolation between the k-points): 82 s on 16 vCPUs (AMD EPYC).", "r²SCAN single point with independent-particle optics (52 atoms, 36 k-points, 1 k-point for the optics, 149 empty bands): 25 s on 16 vCPUs (AMD EPYC).", "Together these used 48 vCPU-minutes."]}}